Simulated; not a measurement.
{"formula": "Re3As7", "space_group": "Im-3m", "property": "orbital make-up of the electronic states", "method": {"name": "r²SCAN, with Löwdin's projections of the states", "program": "our DFT code", "known_error": "In our tests on 61 crystals, our DFT code and VASP agreed within 0.05 eV on a centre and 1 point on a share nine times in ten, but another choice of orbitals often changes a share by 10 to 60% of itself, and typically moves a centre by 0.1 eV, or by 0.3 for an early metal's d and 0.7 for a metal's p."}, "notes": ["Our DFT code projects the states on free atoms' orbitals, made orthogonal by Löwdin's method, and our own script averages over energy, so counts and shares are approximate.", "A shell's centre is the mean energy of the middle 80% of its filled states, over all its element's atoms, and its marks are the means around their 10% and 90% points. Its count includes its share of the bonds, so a formally empty shell has one too.", "Energies are from the Fermi level, and states are counted down to −12 eV, or −17 for As 4s and As 4p. A shell may have gaps between its marks, so its centre is a mean and needn't be a level. Weight in a distant band can pull a mark far out, and the centre too.", "Densities of states are of both spins, and are converged to about 5%, except beside narrow peaks and in dips. Those at the Fermi level are averaged over about 0.1 eV, so beside a steep edge they take in its tail.", "The rest of the states lies in shells that aren't named, such as most elements' outer s, or in no orbital, as between the atoms. Most metals' empty p shells aren't projected on, so their neighbours' counts and shares take in part of that weight.", "These states are calculated without spin–orbit coupling, which would split Re 5d."], "structure": {"cell": {"a": 8.794}, "sites": [["Re", "12e", 0.3407, 0, 0], ["As", "12d", 0.25, 0, 0.5], ["As", "16f", 0.1659, 0.1659, 0.1659]], "relaxed_in": "r²SCAN", "starting_structure": "a measured one from the Crystallography Open Database"}, "values": {"filled_shells": {"Re 5d": {"electrons_per_atom": 5.9, "centre_eV": -3.91, "lower_mark_eV": -7.0, "upper_mark_eV": -1.9}, "As 4s": {"electrons_per_atom": 1.7, "centre_eV": -12.22, "lower_mark_eV": -14.6, "upper_mark_eV": -6.3}, "As 4p": {"electrons_per_atom": 3.3, "centre_eV": -4.9, "lower_mark_eV": -9.2, "upper_mark_eV": -2.2}}, "states_at_the_fermi_level_per_eV_per_atom": 0.58, "mean_states_per_eV_per_atom_in_ranges_from_the_fermi_level": {"−1.5 to 0 eV": 0.064, "−0.3 to 0 eV": 0.31, "0 to 0.3 eV": 0.64, "0 to 1.5 eV": 0.67}, "shares_at_the_fermi_level_percent": {"Re 5d": 56, "As 4p": 19, "As 4s": 18, "the rest": 6}, "states_at_the_fermi_level_per_eV_per_atom_of_its_element": {"Re 5d": 1.1, "As 4s": 0.15, "As 4p": 0.16}}, "ground_state": {"method": "r²SCAN", "program": "our DFT code", "energy_above_hull_meV_per_atom": 29, "magnetic_order": "none"}, "notes_on_the_results": {"notes": ["Within 1.5 eV of the Fermi level the density of states, per eV and atom and averaged over about 0.1 eV, is highest (0.84) at the upper end of that range. Unaveraged, it is under 0.002, as in a gap or a very light band, from about −1.62 to −0.57 eV."]}, "run_times": {"this_property": ["Our DFT code, r²SCAN single point with density of states (20 atoms, 6×6×6 k-mesh, 11×11×11 k-mesh for the density of states): 22 s on 16 vCPUs (AMD EPYC)."]}}